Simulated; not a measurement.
{"formula": "Mg2Si2AsP3", "space_group": "C2", "property": "electric field gradients and quadrupole couplings", "method": {"name": "r²SCAN", "program": "dft", "known_error": "In our tests on 74 crystals, 83 quadrupole couplings of various elements lay typically 10% from the measured ones, and within 25% four times in five, though small ones can be far off."}, "notes": ["The gradients are for atoms at rest. Vzz is the tensor's principal value of largest size. A coupling is the size of eQVzz/h, for the isotope's tabulated quadrupole moment Q (Stone, IAEA, INDC(NDS)-0833, 2021). A site's number counts its element's sites in the structure's order.", "The remaining notes are on the crystal's structure and ground state.", "The gap in r²SCAN is typically 20 to 30% too narrow, by our tests."], "caution": "Some of these results are doubtful; see the notes after them.", "structure": {"cell": {"a": 11.772, "b": 5.751, "c": 5.789, "beta": 118.86}, "sites": [["Mg", "4c", 0.129, 0, 0.8723], ["Si", "4c", 0.127, 0.512, 0.3821], ["As", "2a", 0, 0.2939, 0], ["P", "2b", 0, 0.7171, 0.5], ["P", "4c", 0.2502, 0.2594, 0.7063]], "relaxed_in": "r²SCAN", "starting_structure": "a calculated one from the Open Quantum Materials Database"}, "values": {"sites": {"Mg": {"Vzz_1e21_V_per_m2": 1.32, "asymmetry": 0.12, "isotope": "25Mg", "quadrupole_coupling_size_MHz": 6.36, "highest_NQR_line_MHz": 1.9}, "Si": {"Vzz_1e21_V_per_m2": 0.4, "asymmetry": 0.22}, "As": {"Vzz_1e21_V_per_m2": -16.9, "asymmetry": 0.87, "Vzz_axis": "at 86° to its shortest bond (to Si)", "isotope": "75As", "quadrupole_coupling_size_MHz": 127, "highest_NQR_line_MHz": 71.0}, "P1": {"Vzz_1e21_V_per_m2": -6.42, "asymmetry": 0.99}, "P2": {"Vzz_1e21_V_per_m2": -6.83, "asymmetry": 0.89}}}, "ground_state": {"method": "r²SCAN", "program": "dft", "energy_above_hull_meV_per_atom": 3, "magnetic_order": "none"}, "notes_on_the_results": {"notes": ["By Löwdin's projections, As's p orbital along the axis of Vzz holds 1.68 electrons, and the two across it 1.24 each on average. These counts move charge from anions to cations, so they compare only between sites with like neighbours, and to about 0.03 electron. They can explain a change of tens of percent in a gradient, but no smaller one.", "Where the asymmetry is near 1, Vzz's sign and axis say little."]}, "run_times": {"this_property": ["r²SCAN single point with electric field gradients (8 atoms, 245 k-points): 18 s on 4 vCPUs (Intel Xeon).", "r²SCAN single point (8 atoms, 245 k-points): 21 s on 4 vCPUs (Intel Xeon).", "Together these used 2.6 vCPU-minutes."]}}